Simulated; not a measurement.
{"formula": "LaYRhZn", "space_group": "F-43m", "property": "optical response and colour of a metal", "method": {"name": "r²SCAN", "program": "dft", "known_error": "In our tests on 21 metals, its reflectance near 633 nm missed the measured one by 4 percentage points in the median, but by 19 to 28 in copper, TiN and AuAl₂, and in an earlier test by 38 in VN."}, "notes": ["The spectrum is that of independent particles, without local fields or spin–orbit coupling. The free electrons' damping isn't calculated, but taken as 0.1 eV. The transitions between bands are smeared by 0.1 eV, and their lifetimes, which would smooth peaks and dips, are left out.", "A reflectance is a flat surface's at normal incidence, and the colour is that of its mirror reflection in daylight. They and ε are means over polarisations. The film is free-standing and has that mean ε, and the sunlight is AM1.5G. The sphere is far smaller than the wavelength, and a value for a range is a mean over photon energy. The dip is the lowest clear local minimum from 390 to 750 nm, and its place is only rough.", "r²SCAN misplaces the f levels of La, so the transitions from or to them are unreliable.", "The lowest plasmon is taken as the first energy at which ε₁ rises through zero with an ε₂ under 2, or under 5 if that zero is sharp. The strongest peak of energy loss can lie far higher. Over 8 eV ε₁ often grazes zero, so the plasmon can be many eV wide, and another zero could have counted. Its energy hasn't been tested against measurement."], "values": {"unscreened_plasma_energy_of_free_electrons_eV": 4.71, "lowest_plasmon_eV": 11.05, "interband_onset_eV": null, "reflectance_percent": {"450 nm": 45, "550 nm": 39, "633 nm": 42, "650 nm": 45}, "permittivity_at_633_nm": {"ε1": -0.61, "ε2": 9.2}, "dip_in_reflectance": {"wavelength_nm": 580, "reflectance_percent": 35}, "interband_ε2": {"0.5 eV": 98, "0.75 eV": 52, "1 eV": 23, "1.25 eV": 15, "1.5 eV": 11, "2 eV": 8.5, "3 eV": 15, "5 eV": 8.3}, "plasmonic_quality_−ε1/ε2_at_633_nm": 0.07, "colour_CIELAB": {"L*": 69, "a*": -1, "b*": -5, "C*": 5}, "sunlight_absorbed_by_an_opaque_piece_percent": 42, "daylight_through_a_10_nm_film_percent": 38, "absorption_of_a_small_sphere_in_water_um2_per_um3": {"400 to 700 nm": 17, "700 to 1350 nm": 8.4}, "mean_interband_ε2_from_800_to_2500_nm": 35}, "structure": {"cell": {"a": 7.151}, "sites": [["La", "4a", 0, 0, 0], ["Y", "4b", 0.5, 0.5, 0.5], ["Rh", "4c", 0.25, 0.25, 0.25], ["Zn", "4d", 0.75, 0.75, 0.75]], "relaxed_in": "r²SCAN", "starting_structure": "a calculated one from the Alexandria database"}, "ground_state": {"method": "r²SCAN", "program": "dft", "energy_above_hull_meV_per_atom": 99, "magnetic_order": "none"}, "notes_on_the_results": {"notes": ["The mean ε₁ first rises through zero at 1.99 eV, but with an ε₂ of 8.9 that is too damped to count as a plasmon. The lowest zero that is sharp, or has little loss, is the plasmon at 11.05 eV.", "Up to 8 eV, the mean ε₂ of the transitions between bands has local peaks of 98 at 0.5 eV, 16 at 3.0 eV, 10 at 5.5 eV and 6.0 at 6.4 eV. It is already over 1 at 0.3 eV, the lowest energy that is looked at, so no onset is given. A clear window, in which it stays under 1 just above the plasmon, is looked for only where the plasmon lies under 5 eV.", "Between 0.5 and 5 eV, a small sphere of it in water absorbs with its most prominent peak at 1.96 eV, where its cross-section for each volume is 21 μm² per μm³ and ε is −0.59 + 9.2i. By 5 eV that cross-section has risen further, to 64. The sphere's plasmon needs ε₁ near −3.5 and a small ε₂."]}, "run_times": {"this_property": ["r²SCAN single point with independent-particle optics (4 atoms, 9×9×9 k-mesh, 75 bands, k·p interpolation between the k-points): 44 s on 4 vCPUs (Intel Xeon)."]}}